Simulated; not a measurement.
{"property": "adsorption energy", "adsorbate": "MeOH", "adsorbate_name": "methanol", "adsorbate_formula": "CH4O", "surface": "bare amorphous HfO₂", "series": ["Adsorption of water and the alcohols, ROH, on bare amorphous HfO₂, changing the group R", "Adsorption of MeOH on bare HfO₂, changing its form and face", "Adsorption of MeOH on amorphous HfO₂, changing how the surface is ended"], "definition": "The energy of the slab with one adsorbate, less those of the relaxed clean slab and the free adsorbate, so that a negative one means binding. It has no zero-point, thermal or spin–orbit term.", "method": "Plane-wave PAW DFT, with a dipole correction and Gaussian smearing of 0.01 eV, extrapolated to none. r²SCAN+rVV10 relaxed the slabs at a cutoff of 570 eV with the Γ point. rev-vdW-DF2, RPBE-D3, HSE06-D3 and ωB97M-V are self-consistent single points on those structures, at 510 eV (570 for ωB97M-V). D3 is the dftd3 library's, with zero damping for RPBE and Becke–Johnson damping for HSE06. The free adsorbate is in a box, at Γ. The DFT code's cutoffs are the middle of a smooth edge, and its single points have its search for lower electronic states. The slab's runs have no spin, and that with the adsorbate was tested for a magnetic state.", "slab": "The slab was cut from a glass that the learned potential PET-MAD-S 1.6 quenched from the melt, and that r²SCAN+rVV10 relaxed to zero stress. Its lower part is held, and carries three split water molecules. That potential placed the water, and annealed the slab, and r²SCAN+rVV10 then chose among several forms. Its cell has 59 O, 28 Hf and 6 H, and one adsorbate on one side, which is 0.84 per nm².", "search": "The learned potential PET-MAD with D3 proposed poses from 80 starts and 48 further moves, and a second search proposed other sites for a product. DFT took a few steps in 13 trials, and went on to relax 5. The search was for the whole molecule, and didn't look for its reactions, whose products may lie much lower. Starts were put in contact, so a barrier may lie between the gas and a structure here.", "known_errors": "Against 25 measured energies of small molecules on bare MgO, TiO₂ and ZnO, r²SCAN+rVV10 passed our check. It missed them by 0.12 eV on average (20% of their mean), always binding too strongly, and changes between like cases by 0.08 eV (23%). The other methods' errors in the energies were 9% in rev-vdW-DF2, 17% in RPBE-D3, 24% in HSE06-D3 and 19% in ωB97M-V. None of those faces was a glass, so this case counts as unchecked. In 76 adsorptions of molecules on silicon and, less often, its oxide and nitride, mostly weak ones, the mean differences from our values corrected to CCSD(T) were 8% (0.05 eV) for r²SCAN+rVV10, 10% for rev-vdW-DF2, 12% for ωB97M-V, 15% for RPBE-D3 and 17% for HSE06-D3. In 70 random cases, two searches that were at least as thorough as this one differed by over 0.05 eV in five (by up to 1.2 eV, or about 50%), and in a sixth only one of them found a minimum with the molecule whole. So a lower structure is missed in a few per cent or more. In 25 cases, 1.3 to 2 times the area moved the energy by 0.02 eV on average (1%), and 0.19 at most. In 27 cases on nine crystalline faces, a slab half as thick again moved it by 0.01 eV on average (1%) and 0.08 at most, but on rutile TiO₂(110) the thickness moved it by up to 0.3 eV (12%). ", "notes": ["This is one patch of 1.2 nm² of one glass, whose sites differ from each other and from other patches'."], "adsorption_energy_eV": {"r²SCAN+rVV10": -1.83, "rev-vdW-DF2": -1.66, "RPBE-D3": -1.48, "HSE06-D3": -1.77, "ωB97M-V": -1.85}, "agreement": "The 5 functionals agree on the sign. They span 0.37 eV, or 20% of r²SCAN+rVV10's value.", "lower_product_from_another_start": {"about": "So in r²SCAN+rVV10 the whole adsorbate is at best metastable. The barrier to this wasn't calculated and may be high, and other products may lie lower.", "binding": "It is split into CH3O (bonded to the surface's Hf) and H (bonded to the surface's O). Within the adsorbate 1 O–H bond opened.", "energy_from_the_same_zero_eV": {"r²SCAN+rVV10": -2.34, "rev-vdW-DF2": -2.09, "RPBE-D3": -1.88, "HSE06-D3": -2.3, "ωB97M-V": -2.36}}, "log10_of_the_desorption_rate_per_s": {"about": "Only an estimate, which takes the binding energy for the barrier. Its prefactor of 1e15 per second is assumed, and could be off by two or three powers of ten. Each 0.1 eV of error in the energy is about another, and r²SCAN+rVV10 mostly binds too strongly, so the true rate is probably higher, and may lie outside the range. A reaction may come first.", "150 °C": {"r²SCAN+rVV10": -7, "range_over_the_functionals": [-7, -3]}, "300 °C": {"r²SCAN+rVV10": -1, "range_over_the_functionals": [-1, 2]}}, "in_r²SCAN+rVV10": {"geometry": {"about": "A bond here is a distance within 0.4 Å of the sum of two covalent radii, or 0.3 Å with H.", "binding": "Its O is bonded to 1 Hf of the surface. It donates 1 hydrogen bond.", "bonds_to_the_surface": {"adsorbate O (which had bonds to 1 C and 1 H) to surface Hf (which had bonds to 5 O)": {"ang": [2.2], "bond_index_ICOBI": [0.45]}}, "hydrogen_bonds_ang": [{"adsorbate O–H···O": 1.71}], "height_of_its_lowest_O_over_the_outermost_O_ang": 0.09, "its_most_changed_bonds_free_and_adsorbed_ang": {"O–H": [[0.96, 1.01]], "C–O": [[1.42, 1.439]], "C–H": [[1.095, 1.085], [1.095, 1.09], [1.088, 1.09]]}, "angles_free_and_adsorbed_deg": {"at its bonded O": [[108.1], [108.2]]}, "largest_move_in_the_slab_but_for_H_ang": {"O": 0.25}, "shortest_distance_to_its_periodic_images_ang": 8.47}, "parts_of_the_energy_eV": {"straining_the_slab": 0.42, "straining_the_adsorbate": 0.08, "joining_the_two_in_those_shapes": -2.33}, "rVV10's_term_within_the_whole_eV": -0.22, "bader_charges_e": {"net_on_the_adsorbate's_atoms": 0.04, "at_its_closest_bonds_before_and_after": {"adsorbate O (which had bonds to 1 C and 1 H)": [-1.11, -1.22], "surface Hf (which had bonds to 5 O)": [2.67, 2.72]}}, "dipole_of_the_free_adsorbate_debye": 1.6, "shift_of_the_vacuum_level_on_adsorption_eV": -0.51, "vibrations": {"about": "Harmonic and unscaled. The slab is fixed. Modes against the surface are rough, and those under 100 cm⁻¹ aren't listed.", "free_per_cm": [3829, 3113, 3035, 2982, 1507, 1494, 1472, 1373, 1172, 1082, 1041, 301], "adsorbed_per_cm": [3166, 3119, 3040, 2879, 1535, 1484, 1474, 1455, 1176, 1157, 1024, 871, 354, 230, 159, 140, 103], "change_of_zero_point_energy_on_adsorption_eV": 0.06}, "structure": {"about": "In Å, from the slab's nearest atom, with z along the outward normal.", "cell_ang": [[11.045, 0.0, 0.0], [-0.301, 10.819, 0.0], [0.0, 0.0, 28.0]], "adsorbate": ["C 0.95 -2.99 1.36", "O -0.19 -2.63 0.55", "H 0.80 -2.60 2.36", "H 1.01 -4.07 1.38", "H 1.86 -2.58 0.92", "H -0.23 -1.62 0.49"], "nearest_atoms_of_the_slab": ["O 0.00 0.00 0.00", "Hf -1.13 -3.54 -1.22", "O -2.22 -1.81 -0.80", "O 3.08 -4.73 -0.31", "Hf -0.87 -0.23 -1.83", "O 0.21 -5.12 -1.11", "O -0.13 -2.26 -2.41", "Hf 1.89 -6.28 -0.88", "O 3.17 0.52 0.05", "Hf 1.44 1.41 -0.32", "O 1.29 -7.62 0.46", "Hf 4.37 -3.88 -1.46", "O -2.28 -5.38 -0.80", "O 0.94 0.77 -2.15"]}}, "orbital_levels_from_the_vacuum_eV": {"about": "A thin slab's edges differ from a thick crystal's, and may be those of either face. An empty level within 1.2 eV of the vacuum is left out.", "r²SCAN+rVV10": {"clean_slab_over_the_whole_zone": {"highest_filled": -7.07, "lowest_empty": -2.8}, "free_adsorbate": {"highest_filled": -6.6}, "with_the_adsorbate_on_the_mesh": {"highest_filled": -6.57, "lowest_empty": -2.18, "shares_of_those_on_the_adsorbate": [0.0, 0.01]}}, "HSE06": {"clean_slab_over_the_whole_zone": {"highest_filled": -7.76, "lowest_empty": -2.43}, "free_adsorbate": {"highest_filled": -7.58}, "with_the_adsorbate_on_the_mesh": {"highest_filled": -7.27, "lowest_empty": -1.78, "shares_of_those_on_the_adsorbate": [0.0, 0.02]}}}, "runs_below": "They are those on the slab with its adsorbate, and any that ran out of memory. The references' had like inputs, and are left out with their warnings. The first steps were stopped after six on purpose, which the DFT code can call a failure.", "run_times": ["search for poses with the learned potential PET-MAD-S 1.6.0 and D3 (99 atoms): 1,188 s on 16 vCPUs (AMD EPYC).", "r²SCAN+rVV10 first steps from several poses in the DFT code, 4 runs (99 atoms): 181 to 1,002 s each on 8 vCPUs (AMD EPYC, Intel Xeon).", "r²SCAN+rVV10 relaxation, 4 runs (99 atoms): 238 to 1,194 s each on 8 vCPUs (Intel Xeon).", "relaxations with a learned potential, and not DFT (99 atoms): 31 s on one shared H100.", "r²SCAN+rVV10 forces at displaced structures, for vibrations, in the DFT code (99 atoms): 1,644 s on 8 vCPUs (Intel Xeon).", "r²SCAN+rVV10 single point, 2 runs (99 atoms): 374 to 398 s each on 8 vCPUs (Intel Xeon).", "rev-vdW-DF2 and RPBE single points, 2 runs (99 atoms): 42 to 50 s each on 8 vCPUs (AMD EPYC).", "HSE06 single point, 2 runs (99 atoms): 692 to 751 s each on 8 vCPUs (AMD EPYC, Intel Xeon).", "ωB97M-V single point, 2 runs (99 atoms): 1,788 to 3,787 s each on 8 vCPUs (AMD EPYC, Intel Xeon)."]}